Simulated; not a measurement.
{"series": "Capture at the levels of B_Si in orthorhombic Si₂N₂O", "what_changes": "the charge", "about": "These values are gathered from the members' own records, and the series may have further members that aren't given here. A pair of members is compared in the methods that have both. The methods disagree on it if two put it in opposite orders, each by more than any stated margin, and it's otherwise too close to tell if one is within that margin. Signs are counted likewise. A percentage is null where the mean size is within the margin. Agreement between methods doesn't show that they're right.", "quantities": [{"quantity": "the level above the valence band, in eV", "methods_and_checks": ["DFT, in supercells of 120 to 224 sites, with the screened hybrid HSE06, r²SCAN with 1/ε∞ of exact exchange (DD-r²SCAN), the middle-range hybrid HISS and plain r²SCAN. Each has its own band edges and its own curves, along the line between the two charges' minima. A small v is a vacancy. HSE06's levels passed their lab check, missing 55 measured ones, mostly in Si, Ge and GaN, by 0.13 eV on average (10% of the gap), while HISS's and r²SCAN's failed it. HSE06's differences within a host missed by 0.14 eV, nearly their own mean size, its only three in oxides were about 0.4 eV too shallow, and no gate oxide or silicon nitride was checked."], "members": [{"member": "(+1/0)", "note": "Its own record has further notes. It's outside the gap in r²SCAN.", "HSE06": 0.26, "DD-r²SCAN": 1.14, "HISS": 0.71, "r²SCAN": -0.18}, {"member": "(0/-1)", "HSE06": 1.07, "DD-r²SCAN": 1.99, "HISS": 1.56, "r²SCAN": 0.61}], "agreement": {"margin": 0.03, "all methods": {"on_each_pair's_order": {"disagree": 0}}, "DD-r²SCAN against HSE06": {"on_each_member's_sign": {"agree": 2, "disagree": 0}, "on_each_pair's_order": {"disagree": 0}, "mean_difference": 0.9, "mean_absolute_difference_as_percent_of_the_mean_size": 135.3, "mean_absolute_difference_in_changes_between_members_as_percent_of_their_mean_size": 4.9}, "HISS against HSE06": {"on_each_member's_sign": {"agree": 2, "disagree": 0}, "on_each_pair's_order": {"disagree": 0}, "mean_difference": 0.47, "mean_absolute_difference_as_percent_of_the_mean_size": 70.7, "mean_absolute_difference_in_changes_between_members_as_percent_of_their_mean_size": 4.9}, "r²SCAN against HSE06": {"on_each_pair's_order": {"disagree": 0}, "mean_difference": -0.45, "mean_absolute_difference_as_percent_of_the_mean_size": 67.7, "mean_absolute_difference_in_changes_between_members_as_percent_of_their_mean_size": 2.5}}}, {"quantity": "the mean of the two charges' relaxation energies, in eV", "methods_and_checks": ["DFT, in supercells of 120 to 224 sites, with the screened hybrid HSE06, r²SCAN with 1/ε∞ of exact exchange (DD-r²SCAN), the middle-range hybrid HISS and plain r²SCAN. Each has its own band edges and its own curves, along the line between the two charges' minima. A small v is a vacancy. These missed their lab check: 20 in HSE06, mostly in GaN, were too large by 0.17 eV on average (53% of their mean), as an offset and not a factor, though changes within a host were good to 28%."], "members": [{"member": "(+1/0)", "note": "Its own record has further notes. HSE06's and r²SCAN's rest on an extended curve.", "HSE06": 0.86, "DD-r²SCAN": 1.14, "HISS": 1.16, "r²SCAN": 0.47}, {"member": "(0/-1)", "note": "r²SCAN's rests on an extended curve.", "HSE06": 0.89, "DD-r²SCAN": 1.15, "HISS": 1.18, "r²SCAN": 0.52}], "agreement": {"margin": 0.03, "all methods": {"on_each_member's_sign": {"agree": 2, "disagree": 0}, "on_each_pair's_order": {"agree": 0, "disagree": 0}}, "DD-r²SCAN against HSE06": {"on_each_member's_sign": {"agree": 2, "disagree": 0}, "on_each_pair's_order": {"agree": 0, "disagree": 0}, "mean_difference": 0.27, "mean_absolute_difference_as_percent_of_the_mean_size": 30.9, "mean_absolute_difference_in_changes_between_members_as_percent_of_their_mean_size": 66.7}, "HISS against HSE06": {"on_each_member's_sign": {"agree": 2, "disagree": 0}, "on_each_pair's_order": {"agree": 0, "disagree": 0}, "mean_difference": 0.295, "mean_absolute_difference_as_percent_of_the_mean_size": 33.7, "mean_absolute_difference_in_changes_between_members_as_percent_of_their_mean_size": 33.3}, "r²SCAN against HSE06": {"on_each_member's_sign": {"agree": 2, "disagree": 0}, "on_each_pair's_order": {"agree": 0, "disagree": 0}, "mean_difference": -0.38, "mean_absolute_difference_as_percent_of_the_mean_size": 43.4, "mean_absolute_difference_in_changes_between_members_as_percent_of_their_mean_size": 66.7}}}, {"quantity": "the classical barrier to capturing a hole, in eV, where the level is in the gap and the curves give one under 2.5", "methods_and_checks": ["DFT, in supercells of 120 to 224 sites, with the screened hybrid HSE06, r²SCAN with 1/ε∞ of exact exchange (DD-r²SCAN), the middle-range hybrid HISS and plain r²SCAN. Each has its own band edges and its own curves, along the line between the two charges' minima. A small v is a vacancy. These missed their lab check: half of 16 in HSE06 were 0.12 to 2.3 eV where the measured activation energy is under 0.09, so a high one doesn't show that the real capture is slow."], "members": [{"member": "(+1/0)", "note": "Its own record has further notes. DD-r²SCAN's rests on an extended curve.", "DD-r²SCAN": 0.0, "HISS": 0.04}, {"member": "(0/-1)", "note": "HSE06's, HISS's and r²SCAN's rest on an extended curve.", "HSE06": 0.08, "HISS": 0.08, "r²SCAN": 0.02}]}]}